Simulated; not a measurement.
{"formula": "KGdP2O7", "space_group": "C2", "property": "refractive index and optical absorption", "method": {"name": "r²SCAN by independent particles, moved to HSE06's gap, without excitons, local fields, phonons or spin–orbit coupling", "program": "dft", "known_error": "We have no test on magnets, and in our tests on 54 other crystals with direct gaps over 1.2 eV, it missed the refractive index measured below the gap by 3% on average."}, "notes": ["In a magnet one shift for all transitions is crude, and those within an ion's own shell, which colour many such crystals, are missing. r²SCAN misplaces the f levels of Gd, so the transitions from or to them are unreliable.", "The onsets share the error of HSE06's gap. In our tests on 19 crystals other than halides to which it gave over 6 eV, HSE06 missed the measured gap, mostly an edge of absorption, by 0.65 eV on average, and was usually too narrow.", "Coordinates of k are in the reciprocal axes of the conventional cell.", "The remaining notes are on the crystal's structure and ground state.", "The gap in r²SCAN is typically 20 to 30% too narrow, by our tests.", "r²SCAN can choose the wrong magnetic order, or give one to a crystal that really has none."], "caution": "The crystal's structure or ground state is in some doubt; see the notes after the results.", "values": {"refractive_index_at_long_wavelengths": 1.59, "electronic_permittivity": 2.53, "refractive_index_at_589_nm": 1.6, "refractive_index_at_589_nm_by_polarisation": {"at 27° from c": 1.59, "at 36° from a": 1.6, "along b": 1.61}, "birefringence_at_long_wavelengths": 0.012, "birefringence_at_589_nm": 0.012, "abbe_number": 87, "onset_of_direct_absorption_at_1_per_μm_eV": 7.45, "onset_above_band_gap_eV": 0.22, "onset_of_direct_absorption_at_10_per_μm_eV": 8.94, "direct_absorption_at_589_nm_per_μm": 0, "efficiency_of_an_ideal_solar_cell_0.5_μm_thick_by_direct_absorption_percent": 0.0}, "structure": {"cell": {"a": 7.161, "b": 9.16, "c": 4.803, "beta": 99.1}, "sites": [["K", "2a", 0, 0, 0], ["Gd", "2a", 0, 0.6059, 0], ["P", "4c", 0.1981, 0.2814, 0.43], ["O", "2b", 0, 0.2145, 0.5], ["O", "4c", 0.1567, 0.4285, 0.2867], ["O", "4c", 0.1685, 0.7867, 0.2924], ["O", "4c", 0.2368, 0.6681, 0.7654]], "relaxed_in": "r²SCAN", "starting_structure": "a calculated one from the Alexandria database"}, "ground_state": {"method": "r²SCAN", "program": "dft", "energy_above_hull_meV_per_atom": 47, "magnetic_order": "ferromagnetic", "kind_of_order_is_decided_in_this_method": false}, "notes_on_the_results": {"notes": ["Every transition is moved up by 2.49 eV, which makes the least direct gap 7.38 eV, as in HSE06. The band gap in HSE06 is 7.23 eV, and without phonons nothing is absorbed between the two.", "The transition across r²SCAN's least direct gap, at a point near k = (0.19, 0, 0.32), is forbidden or nearly so: its Kane energy 2|p|²/m is under 0.01 eV. The first transition at that point whose mean Kane energy is 1 eV or more lies 1.91 eV higher.", "The polarisations' onsets lie close together: their spread, from where one reaches 1 per μm to where all do, is 0.02 eV.", "Up to 14 eV, the mean ε₂, smoothed by 0.1 eV, has peaks of 0.34 at 7.7 eV and 2.9 at 12.5 eV.", "The remaining notes are on the crystal's structure and ground state.", "The magnetic order is undecided, since the lowest states are too close to rank with confidence."]}, "run_times": {"this_property": ["HSE06 single point with band energies (11 atoms, 36 k-points, bands at 8 k-points, spin-polarised): 38 s on 16 vCPUs (Intel Xeon).", "r²SCAN single point with independent-particle optics (11 atoms, 256 k-points, 64-point k-mesh for the optics, 89 bands, k·p interpolation between the k-points, spin-polarised): 17 s on 16 vCPUs (AMD EPYC).", "r²SCAN single point with independent-particle optics (11 atoms, 256 k-points, 1 k-point for the optics, 34 empty bands, spin-polarised): 26 s on 16 vCPUs (AMD EPYC).", "Together these used 22 vCPU-minutes."]}}